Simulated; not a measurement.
{"series": "Ions by the loss of Cl from AlH₃₋ₙClₙ, in the gas", "what_changes": "the number of H ligands that Cl replaces, n", "about": "These values are gathered from the members' own records, and the series may have further members that aren't given here. A pair of members is compared in the methods that have both. The methods disagree on it if two put it in opposite orders, each by more than any stated margin, and it's otherwise too close to tell if one is within that margin. Signs are counted likewise. A percentage is null where the mean size is within the margin. Agreement between methods doesn't show that they're right.", "quantities": [{"quantity": "the threshold at 0 K of dissociative attachment, with the electron on what is lost, in eV", "methods_and_checks": ["A threshold is the least energy that an electron has to bring for the parts at rest, with no barrier or resonance calculated, and a negative one means that the step gives out energy. Single points in PySCF, in a triple-zeta basis with diffuse functions (quadruple zeta for CCSD(T)), on ωB97X-D3(BJ) structures, with a shared spin–orbit shift and, unless the value is vertical, zero-point energy. A member may never have been made. Each ion has the lowest form that any start reached. Other isomers weren't searched for, and may lie lower. Thresholds of attachment aren't checked against measurements."], "members": [{"member": "e⁻ + AlH2Cl → AlH2 + Cl⁻", "ωB97M-V": 1.63, "PBE0-D3(BJ)": 1.48, "r²SCAN-D4": 1.48, "B2GP-PLYP-D3(BJ)": 1.58, "CCSD(T)": 1.62}, {"member": "e⁻ + AlHCl2 → AlHCl + Cl⁻", "ωB97M-V": 1.53, "PBE0-D3(BJ)": 1.4, "r²SCAN-D4": 1.4, "B2GP-PLYP-D3(BJ)": 1.49, "CCSD(T)": 1.54}, {"member": "e⁻ + AlCl3 → AlCl2 + Cl⁻", "ωB97M-V": 1.42, "PBE0-D3(BJ)": 1.29, "r²SCAN-D4": 1.29, "B2GP-PLYP-D3(BJ)": 1.37, "CCSD(T)": 1.44}], "agreement": {"margin": 0.05, "all methods": {"on_each_member's_sign": {"agree": 3, "disagree": 0}, "on_each_pair's_order": {"agree": 3, "disagree": 0}}, "PBE0-D3(BJ) against ωB97M-V": {"on_each_member's_sign": {"agree": 3, "disagree": 0}, "on_each_pair's_order": {"agree": 3, "disagree": 0}, "mean_difference": -0.137, "mean_absolute_difference_as_percent_of_the_mean_size": 9.0, "mean_absolute_difference_in_changes_between_members_as_percent_of_their_mean_size": 9.5}, "r²SCAN-D4 against ωB97M-V": {"on_each_member's_sign": {"agree": 3, "disagree": 0}, "on_each_pair's_order": {"agree": 3, "disagree": 0}, "mean_difference": -0.137, "mean_absolute_difference_as_percent_of_the_mean_size": 9.0, "mean_absolute_difference_in_changes_between_members_as_percent_of_their_mean_size": 9.5}, "B2GP-PLYP-D3(BJ) against ωB97M-V": {"on_each_member's_sign": {"agree": 3, "disagree": 0}, "on_each_pair's_order": {"agree": 3, "disagree": 0}, "mean_difference": -0.0467, "mean_absolute_difference_as_percent_of_the_mean_size": 3.1, "mean_absolute_difference_in_changes_between_members_as_percent_of_their_mean_size": 4.8}, "CCSD(T) against ωB97M-V": {"on_each_member's_sign": {"agree": 3, "disagree": 0}, "on_each_pair's_order": {"agree": 3, "disagree": 0}, "mean_difference": 0.00667, "mean_absolute_difference_as_percent_of_the_mean_size": 0.9, "mean_absolute_difference_in_changes_between_members_as_percent_of_their_mean_size": 14.3}}}, {"quantity": "the threshold at 0 K of dissociative ionisation, in eV", "methods_and_checks": ["A threshold is the least energy that an electron has to bring for the parts at rest, with no barrier or resonance calculated, and a negative one means that the step gives out energy. Single points in PySCF, in a triple-zeta basis with diffuse functions (quadruple zeta for CCSD(T)), on ωB97X-D3(BJ) structures, with a shared spin–orbit shift and, unless the value is vertical, zero-point energy. A member may never have been made. Each ion has the lowest form that any start reached. Other isomers weren't searched for, and may lie lower. The check that follows covers only the members that are marked as within it. On 16 measured thresholds of dissociative ionisation (of halomethanes, three hydrides and three carbonyls), ωB97M-V is off by a mean of 0.25 eV (2.1%), which passes the limit of 3% that was set beforehand, as do its trends."], "members": [{"member": "e⁻ + AlH2Cl → AlH2⁺ + Cl + 2 e⁻", "ωB97M-V": 12.18, "PBE0-D3(BJ)": 12.22, "r²SCAN-D4": 12.34, "B2GP-PLYP-D3(BJ)": 12.14, "CCSD(T)": 12.24}, {"member": "e⁻ + AlHCl2 → AlHCl⁺ + Cl + 2 e⁻", "ωB97M-V": 12.44, "PBE0-D3(BJ)": 12.46, "r²SCAN-D4": 12.55, "B2GP-PLYP-D3(BJ)": 12.4, "CCSD(T)": 12.48}, {"member": "e⁻ + AlCl3 → AlCl2⁺ + Cl + 2 e⁻", "ωB97M-V": 12.74, "PBE0-D3(BJ)": 12.75, "r²SCAN-D4": 12.82, "B2GP-PLYP-D3(BJ)": 12.69, "CCSD(T)": 12.79}], "agreement": {"margin": 0.05, "all methods": {"on_each_member's_sign": {"agree": 3, "disagree": 0}, "on_each_pair's_order": {"agree": 3, "disagree": 0}}, "PBE0-D3(BJ) against ωB97M-V": {"on_each_member's_sign": {"agree": 3, "disagree": 0}, "on_each_pair's_order": {"agree": 3, "disagree": 0}, "mean_difference": 0.0233, "mean_absolute_difference_as_percent_of_the_mean_size": 0.2, "mean_absolute_difference_in_changes_between_members_as_percent_of_their_mean_size": 5.4}, "r²SCAN-D4 against ωB97M-V": {"on_each_member's_sign": {"agree": 3, "disagree": 0}, "on_each_pair's_order": {"agree": 3, "disagree": 0}, "mean_difference": 0.117, "mean_absolute_difference_as_percent_of_the_mean_size": 0.9, "mean_absolute_difference_in_changes_between_members_as_percent_of_their_mean_size": 14.3}, "B2GP-PLYP-D3(BJ) against ωB97M-V": {"on_each_member's_sign": {"agree": 3, "disagree": 0}, "on_each_pair's_order": {"agree": 3, "disagree": 0}, "mean_difference": -0.0433, "mean_absolute_difference_as_percent_of_the_mean_size": 0.3, "mean_absolute_difference_in_changes_between_members_as_percent_of_their_mean_size": 1.8}, "CCSD(T) against ωB97M-V": {"on_each_member's_sign": {"agree": 3, "disagree": 0}, "on_each_pair's_order": {"agree": 3, "disagree": 0}, "mean_difference": 0.05, "mean_absolute_difference_as_percent_of_the_mean_size": 0.4, "mean_absolute_difference_in_changes_between_members_as_percent_of_their_mean_size": 3.6}}}, {"quantity": "the threshold at 0 K of dissociative attachment, with the electron on what remains, in eV", "methods_and_checks": ["A threshold is the least energy that an electron has to bring for the parts at rest, with no barrier or resonance calculated, and a negative one means that the step gives out energy. Single points in PySCF, in a triple-zeta basis with diffuse functions (quadruple zeta for CCSD(T)), on ωB97X-D3(BJ) structures, with a shared spin–orbit shift and, unless the value is vertical, zero-point energy. A member may never have been made. Each ion has the lowest form that any start reached. Other isomers weren't searched for, and may lie lower. Thresholds of attachment aren't checked against measurements."], "members": [{"member": "e⁻ + AlH2Cl → AlH2⁻ + Cl", "ωB97M-V": 4.1, "PBE0-D3(BJ)": 4.01, "r²SCAN-D4": 4.12, "B2GP-PLYP-D3(BJ)": 4.16, "CCSD(T)": 4.02}, {"member": "e⁻ + AlHCl2 → AlHCl⁻ + Cl", "ωB97M-V": 3.47, "PBE0-D3(BJ)": 3.43, "r²SCAN-D4": 3.58, "B2GP-PLYP-D3(BJ)": 3.52, "CCSD(T)": 3.45}, {"member": "e⁻ + AlCl3 → AlCl2⁻ + Cl", "ωB97M-V": 2.58, "PBE0-D3(BJ)": 2.58, "r²SCAN-D4": 2.77, "B2GP-PLYP-D3(BJ)": 2.63, "CCSD(T)": 2.62}], "agreement": {"margin": 0.05, "all methods": {"on_each_member's_sign": {"agree": 3, "disagree": 0}, "on_each_pair's_order": {"agree": 3, "disagree": 0}}, "PBE0-D3(BJ) against ωB97M-V": {"on_each_member's_sign": {"agree": 3, "disagree": 0}, "on_each_pair's_order": {"agree": 3, "disagree": 0}, "mean_difference": -0.0433, "mean_absolute_difference_as_percent_of_the_mean_size": 1.3, "mean_absolute_difference_in_changes_between_members_as_percent_of_their_mean_size": 5.9}, "r²SCAN-D4 against ωB97M-V": {"on_each_member's_sign": {"agree": 3, "disagree": 0}, "on_each_pair's_order": {"agree": 3, "disagree": 0}, "mean_difference": 0.107, "mean_absolute_difference_as_percent_of_the_mean_size": 3.2, "mean_absolute_difference_in_changes_between_members_as_percent_of_their_mean_size": 11.2}, "B2GP-PLYP-D3(BJ) against ωB97M-V": {"on_each_member's_sign": {"agree": 3, "disagree": 0}, "on_each_pair's_order": {"agree": 3, "disagree": 0}, "mean_difference": 0.0533, "mean_absolute_difference_as_percent_of_the_mean_size": 1.6, "mean_absolute_difference_in_changes_between_members_as_percent_of_their_mean_size": 0.7}, "CCSD(T) against ωB97M-V": {"on_each_member's_sign": {"agree": 3, "disagree": 0}, "on_each_pair's_order": {"agree": 3, "disagree": 0}, "mean_difference": -0.02, "mean_absolute_difference_as_percent_of_the_mean_size": 1.4, "mean_absolute_difference_in_changes_between_members_as_percent_of_their_mean_size": 7.9}}}]}